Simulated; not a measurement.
{"formula": "La2Ni16Al", "space_group": "R3m", "property": "magnetic moments under pressure", "method": {"name": "r²SCAN, from cells of slightly less and more volume with the shape and atoms relaxed, at 0 K", "program": "dft", "known_error": "In our tests of r²SCAN on three strongly magnetic metals, the net moment's fall with pressure was within 12% of the measured one in two of them, but three times too small in YFe₂, and in 29 crystals whose d ln m/d ln V was 1 or more, another meta-GGA found no magnetic order in half, and typically differed by a factor of two in the rest."}, "notes": ["The remaining notes are on the crystal's structure and ground state.", "r²SCAN can give a metal moments that are too large, or that the real one lacks, and can choose the wrong order."], "values": {"log_moment_slope_with_log_volume": 1.94, "hydrostatic_bulk_modulus_GPa": 153}, "structure": {"cell": {"a": 8.343, "c": 12.158}, "sites": [["La", "3a", 0, 0, 0], ["La", "3a", 0, 0, 0.3106], ["Ni", "3a", 0, 0, 0.5517], ["Ni", "9b", 0.1629, 0.8371, 0.8276], ["Ni", "9b", 0.1679, 0.8321, 0.4851], ["Ni", "9b", 0.1694, 0.8306, 0.1413], ["Ni", "18c", 0.0443, 0.3774, 0.3173], ["Al", "3a", 0, 0, 0.7411]], "relaxed_in": "r²SCAN", "starting_structure": "a calculated one from the Alexandria database"}, "ground_state": {"method": "r²SCAN", "program": "dft", "energy_above_hull_meV_per_atom": 39, "magnetic_order": "ferromagnetic"}, "notes_on_the_results": {"notes": ["With 2% less and more volume (steps of 0.02 in ln V), and the shape and atoms relaxed, in the same magnetic order, the pressure changes by +3.21 and −2.91 GPa, which is a bulk modulus of 153 GPa. Each 1% of volume changes a by 0.34% and c by 0.33%.", "The integral of the spin density's size, which is 0.49 μB per atom, changes by −3.69% when squeezed and by +4.05% when stretched, so d ln m/d ln V is 1.94. The net moment changes by −0.212 and +0.244 μB per formula unit."]}, "run_times": {"this_property": ["r²SCAN relaxation in a fixed cell, 5 runs (19 atoms, 400 k-points, spin-polarised): from 99 s (1 step) to 3.6 min (4 steps) on 16 vCPUs (Intel Xeon), summing to 14 min."]}}